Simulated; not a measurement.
{"reaction": "[TeO(C₂O₄)(OH)₃]⁻ + C₂H₂O₄ ⇌ [TeO(C₂HO₄)₂(OH)₃]⁻", "what": "Exchange of hydroxide, oxide or water for C₂H₂O₄, to give Te(VI) with 2 × oxalate, at a net charge of −1", "ligand": {"name": "oxalate", "as_a_neutral_molecule": "C₂H₂O₄", "SMILES_without_its_movable_protons,_and_with_its_donors_numbered": "[O-:1]C(=[O:2])C([O-:3])=[O:4]"}, "about": "An equilibrium in water at 25 °C and infinite dilution, of the sort that decides what wet etches, cleans and polishes dissolve and keep in solution. A complex here has one central atom, and is given in its lowest form found, with whatever number of bound waters that has. Ions and ligands are crossed to fill series, so many of these species would really precipitate, polymerise or react further, or form too slowly to be seen, and none of that is considered.", "series": ["Exchange of hydroxide, oxide or water for C₂H₂O₄, to give M(VI) with 2 × oxalate, at a net charge of −1", "Exchange of hydroxide, oxide or water for L, with a charge of 0, to give Te(VI) with 2 × L, at a net charge of −1", "Exchange of hydroxide, oxide or water for C₂H₂O₄, to give Te(VI) with n × oxalate, at a net charge of −1", "Exchange of hydroxide, oxide or water for C₂H₂O₄, to give Te(VI) with 2 × oxalate, at a net charge of q"], "method": {"solvent": "There are two models of the water, both inside a continuum. The fuller one gives each solute 12 explicit outer waters, beyond any that are bound to its centre. The other has no outer waters. The continuum has no hydrogen bonds, and hydrates small or highly charged ions too weakly, so without outer waters a reaction that neutralises charge is often too favourable by many powers of ten.", "structures": "The learned potential OrbMol-v2, with a cheap continuum and corrections from DFT, searched the number of bound waters, the donors, the protons' places, the shape and the conformation. The lowest forms were then relaxed in B3LYP-D4 by PySCF, in C-PCM water with SMD's radii, with def2-SVP on H to F, def2-TZVP on heavier atoms (less the main groups' f functions), and diffuse functions on N, chalcogens and halogens. They were ranked by their free energy in ωB97M-V, the main method, less 8 kJ/mol for each bound water, which is our estimate of its gain from outer waters. The lowest was given outer waters, as were any close second and any likely form with one or two more bound waters, which may last only among outer ones. The lowest of those was then taken, by that method and the potential's vibrations, or by DFT's own where those were in doubt. It's used in every method. The model with no outer waters uses the form from which that cluster was begun, which needn't be its own lowest. Except under its clusters, a species is described below as it is with no outer waters.", "outer_waters": "The learned potential searched about 250 arrangements of the outer waters on that form, and B3LYP-D4 relaxed the whole of the likeliest cluster in which the solute keeps its protons and ligands. Its vibrations are from one-sided differences of DFT's forces, less the potential's estimate of their anharmonic error. A solute X has the chemical potential of X(H₂O)₁₂, less that of (H₂O)₁₂ at a twelfth of the liquid's concentration. One minimum so stands for the liquid's many arrangements. Bound waters may come off as it relaxes, which leaves more than 12 outer ones, and those further ones are subtracted at water's own chemical potential. The solute's conformation isn't searched again among the waters, so it may keep an inner hydrogen bond that they would really open. A free ligand, or an ion with only water's ligands, usually has the mean of two or three independent searches. Any CCSD(T) value with outer waters is ωB97M-V's, plus what CCSD(T) changes in the reaction without them, in which each proton is for this counted as H₃O⁺ less H₂O. There is none if a species has another form among the waters.", "free_energies": "All methods share the terms for nuclear motion: a rigid rotor with B3LYP-D4's unscaled harmonic vibrations, from differences of its forces, with Grimme's free-rotor entropy for modes under about 100 cm⁻¹. Small imaginary wavenumbers, which waters' nearly free turns often give, count as real. The terms include the spin's multiplicity and the symmetry number, which for a complex and its clusters is that of its donors on the nearest ideal polyhedron, halved if it's chiral and its ligand isn't. A linear complex has the whole molecule's, if that is larger. Other forms, conformers and orbital degeneracy aren't counted. Solutes are at 1 mol/L, and water is the pure liquid.", "energies": "Final energies are single points by PySCF, in the def2-TZVPD basis with density fitting, in SMD's continuum of water at 25 °C, with SMD18's radii for Br and I and at least 2 Å for each metal. Elements past Kr have def2's scalar-relativistic core potentials, and there is no other relativity, no spin–orbit coupling and no counterpoise correction. The second continuum is C-PCM, with 1.2 times the van der Waals radii (1.32 Å for H, and at least 2.4 Å for metals) and no surface tensions. The values in a vacuum are on the same structures. There most ions with two or more negative charges don't bind their last electrons, which only the basis holds in.", "water": "With outer waters, a water molecule's chemical potential is the step from (H₂O)₁₂ to (H₂O)₁₃, by the means of about 16 searches of each. Without them, it's that of one molecule in the continuum, at 55.34 mol/L.", "properties": "Charges, spins and Wiberg's bond orders are of ωB97M-V's orbitals in SMD, in intrinsic atomic orbitals that are built on the free atoms' Hartree–Fock orbitals. The frontier levels are that calculation's too, where the lowest empty one is often a diffuse state, and the dipole is about the centre of mass.", "tests": "Of 464 species that were searched again with twice the starts, 13 came out over 14 kJ/mol lower with outer waters, which is 2.5 powers of ten in a constant, and 13 as much higher. The largest fall was 25 kJ/mol. Of 925 searches of outer waters on ions that had several, 1 ended over 25 kJ/mol above their middle one, or the lower of two. Such a stray is left out, but wouldn't be noticed in a complex with a ligand, which nearly always has only one. In 189 reactions with no outer waters, ωB97M-V/def2-QZVPPD was 2.9 kJ/mol from the main method on average (4.2% of their free energies' mean size). In 189 reactions with no outer waters, ωB97M-V by Psi4 was 0.9 kJ/mol from the main method on average (1.3% of their free energies' mean size).", "runs": "The runs below include those on rival forms, whose warnings needn't apply to the forms that are used."}, "results": [{"model": "with 12 outer waters", "equation": "[TeO(C₂O₄)(OH)₃]⁻ + C₂H₂O₄ ⇌ [TeO(C₂HO₄)₂(OH)₃]⁻", "known_error": "We found too few measured constants of this sort to check it. As a rough guide, this is the check of our binding constants. Against 553 binding constants that were measured, or follow from measured constants, ωB97M-V's values with 12 outer waters were 2.5 powers of ten off on average (50% of their mean size), with a mean error of +1.8.", "scatter": "Independent searches of one solute's outer waters scatter by about 6 kJ/mol, which here is a standard deviation of about 1.5 in the value.", "log₁₀ K of exchange": {"ωB97M-V": -6.0, "PBE0-D3(BJ)": -8.4, "r²SCAN-D4": -7.3}, "agreement": "The 3 methods agree in sign, and span 2.4, or 40% of ωB97M-V's value. They share the structures and the model of the water, whose errors aren't in that spread."}, {"model": "with no outer waters", "equation": "[TeO(C₂O₄)(OH)₃]⁻ + C₂H₂O₄ ⇌ [TeO(C₂HO₄)₂(OH)₃]⁻", "known_error": "We found too few measured constants of this sort to check it. As a rough guide, this is the check of our binding constants. Against 553 binding constants that were measured, or follow from measured constants, ωB97M-V's values with no outer waters were 9.3 powers of ten off on average (185% of their mean size), with a mean error of +9.3.", "log₁₀ K of exchange": {"ωB97M-V": -8.5, "PBE0-D3(BJ)": -7.8, "r²SCAN-D4": -7.1, "LC-ωPBE-D3(BJ)": -9.5}, "agreement": "The 4 methods agree in sign, and span 2.4, or 28% of ωB97M-V's value. They share the structures and the model of the water, whose errors aren't in that spread.", "in_another_continuum": {"ωB97M-V in C-PCM": -8.2}}], "free_energy's_parts_kJ_per_mol": {"ωB97M-V energy in a vacuum": -31.6, "ωB97M-V SMD solvation": 30.2, "B3LYP-D4 nuclear motion, with spin and symmetry": 50.2, "total with no outer waters": 48.8, "ωB97M-V change to the model with outer waters": -14.4, "total with 12 outer waters": 34.4}, "species": [{"species": "[TeO(C₂O₄)(OH)₃]⁻", "spin": "singlet", "coordination_number": 6, "shape": "distorted octahedral", "opposite_each_other": ["O and carboxyl O of C₂O₄", "OH and OH", "OH and carboxyl O of C₂O₄"], "bonds_to_the_centre": [{"donor": "carboxyl O of C₂O₄", "B3LYP-D4_lengths_Å": [2.099, 2.119], "ωB97M-V_bond_orders": [0.41, 0.39]}, {"donor": "O", "B3LYP-D4_lengths_Å": [1.837], "ωB97M-V_bond_orders": [0.99]}, {"donor": "OH", "B3LYP-D4_lengths_Å": [1.96, 1.976, 1.984], "ωB97M-V_bond_orders": [0.62, 0.61, 0.6]}], "ωB97M-V_charges_e": {"Te": 2.78, "C₂O₄": -1.29, "O": -1.1, "OH, on average": -0.47}, "most_positive_proton": {"on": "O", "ωB97M-V_charge_e": 0.42, "B3LYP-D4_bond_length_Å": 0.976}, "ωB97M-V_levels_eV": {"highest filled": -10.585, "lowest empty": -0.659}, "ωB97M-V_dipole_D": 7.85, "ωB97M-V_SMD_solvation_energy_kJ_per_mol": -264.3, "B3LYP-D4_zero_point_energy_kJ_per_mol": 182.2, "symmetry_number": 1, "searched": {"relaxations by the learned potential": 660, "constitutions ranked by DFT": 50, "forms that DFT began to relax": 9}, "other_forms": [{"form": "[Te(C₂O₄)(OH)₅]⁻", "spin": "singlet", "shape": "octahedral", "donors": {"carboxyl O of C₂O₄": 1, "OH": 5}, "free_energy_above_it_with_no_outer_waters_kJ_per_mol": {"ωB97M-V": 14.9, "PBE0-D3(BJ)": 13.5, "r²SCAN-D4": 12.3, "LC-ωPBE-D3(BJ)": 14.5}}], "forms_compared_with_outer_waters": {"about": "Each is from its own search, and as DFT left it. Their free energies are by ωB97M-V and the learned potential's vibrations, and are unsure by about 10 kJ/mol. ", "forms": [{"form": "[TeO(C₂O₄)(OH)₃]⁻", "spin": "singlet", "shape": "octahedral", "donors": {"carboxyl O of C₂O₄": 2, "O": 1, "OH": 3}, "free_energy_kJ_per_mol": 0}, {"form": "[Te(C₂O₄)(OH)₅]⁻", "spin": "singlet", "shape": "octahedral", "donors": {"carboxyl O of C₂O₄": 1, "OH": 5}, "free_energy_kJ_per_mol": 10}]}, "its_clusters_with_outer_waters": [{"hydrogen_bonds_given_to_the_outer_waters": 3, "hydrogen_bonds_taken_from_them": 6, "ωB97M-V_charge_on_them_e": -0.1, "B3LYP-D4_bonds_to_the_centre_Å": {"carboxyl O of C₂O₄": [2.099, 2.112], "O": [1.857], "OH": [1.94, 1.952, 1.961]}, "ωB97M-V_chemical_potential_less_that_with_no_outer_waters_kJ_per_mol": -10.6}]}, {"species": "C₂H₂O₄", "spin": "singlet", "the_ligands'_movable_protons_are_on": {"carboxyl O": 2}, "most_positive_proton": {"on": "O", "ωB97M-V_charge_e": 0.444, "B3LYP-D4_bond_length_Å": 0.978}, "ωB97M-V_most_negative_donor's_charge_e": -0.55, "ωB97M-V_levels_eV": {"highest filled": -10.83, "lowest empty": 0.26}, "ωB97M-V_dipole_D": 4.28, "ωB97M-V_SMD_solvation_energy_kJ_per_mol": -45.9, "B3LYP-D4_zero_point_energy_kJ_per_mol": 126.8, "symmetry_number": 1, "searched": {"relaxations by the learned potential": 176, "constitutions ranked by DFT": 1, "forms that DFT began to relax": 4}, "its_clusters_with_outer_waters": [{"hydrogen_bonds_given_to_the_outer_waters": 2, "hydrogen_bonds_taken_from_them": 3, "ωB97M-V_charge_on_them_e": 0.19, "ωB97M-V_chemical_potential_less_that_with_no_outer_waters_kJ_per_mol": -1.9}, {"hydrogen_bonds_given_to_the_outer_waters": 2, "hydrogen_bonds_taken_from_them": 2, "ωB97M-V_charge_on_them_e": 0.16, "ωB97M-V_chemical_potential_less_that_with_no_outer_waters_kJ_per_mol": -6.9}, {"hydrogen_bonds_given_to_the_outer_waters": 2, "hydrogen_bonds_taken_from_them": 4, "ωB97M-V_charge_on_them_e": 0.23, "ωB97M-V_chemical_potential_less_that_with_no_outer_waters_kJ_per_mol": -8.8}]}, {"species": "[TeO(C₂HO₄)₂(OH)₃]⁻", "spin": "singlet", "coordination_number": 6, "shape": "octahedral", "opposite_each_other": ["O and OH", "OH and carboxyl O of C₂HO₄", "OH and carboxyl O of C₂HO₄"], "bonds_to_the_centre": [{"donor": "carboxyl O of C₂HO₄", "B3LYP-D4_lengths_Å": [2.173, 2.198], "ωB97M-V_bond_orders": [0.34, 0.33]}, {"donor": "O", "B3LYP-D4_lengths_Å": [1.836], "ωB97M-V_bond_orders": [1.0]}, {"donor": "OH", "B3LYP-D4_lengths_Å": [1.952, 1.956, 1.962], "ωB97M-V_bond_orders": [0.65, 0.63, 0.65]}], "ωB97M-V_charges_e": {"Te": 2.75, "C₂HO₄, on average": -0.62, "OH, on average": -0.48, "O": -1.07}, "the_ligands'_movable_protons_are_on": {"carboxyl O": 2}, "most_positive_proton": {"on": "O", "ωB97M-V_charge_e": 0.44, "B3LYP-D4_bond_length_Å": 0.978}, "ωB97M-V_levels_eV": {"highest filled": -10.595, "lowest empty": -0.803}, "ωB97M-V_dipole_D": 9.68, "ωB97M-V_SMD_solvation_energy_kJ_per_mol": -280.1, "B3LYP-D4_zero_point_energy_kJ_per_mol": 313.8, "symmetry_number": 1, "searched": {"relaxations by the learned potential": 308, "constitutions ranked by DFT": 29, "forms that DFT began to relax": 7}, "other_forms": [{"form": "[TeO(C₂O₄)₂(OH)]⁻", "spin": "singlet", "shape": "octahedral", "donors": {"carboxyl O of C₂O₄": 4, "OH": 1, "O": 1}, "free_energy_above_it_with_no_outer_waters_kJ_per_mol": {"ωB97M-V": -28.6, "PBE0-D3(BJ)": -28.6, "r²SCAN-D4": -26.1, "LC-ωPBE-D3(BJ)": -35.6}}, {"form": "[Te(C₂O₄)₂(OH)₃]⁻", "spin": "singlet", "shape": "octahedral", "donors": {"carboxyl O of C₂O₄": 3, "OH": 3}, "free_energy_above_it_with_no_outer_waters_kJ_per_mol": {"ωB97M-V": 2.3, "PBE0-D3(BJ)": -1.6, "r²SCAN-D4": -3.4, "LC-ωPBE-D3(BJ)": -2.4}}], "B3LYP-D4_harmonic_wavenumbers_cm⁻¹": "13i 20 33 41 54 73 95 104 131 158 174 177 190 228 234 247 257 277 284 305 323 354 443 480 480 491 559 566 578 580 586 589 594 603 672 698 723 753 843 846 879 888 1005 1154 1176 1192 1257 1289 1302 1410 1425 1671 1695 1786 1811 3246 3393 3622 3680 3719", "B3LYP-D4_atoms_Å": "Te 0.000 0.000 0.000; O -0.394 0.403 -2.099; C 0.465 0.271 -3.051; O 1.618 -0.135 -2.970; C -0.070 0.685 -4.451; O 0.635 0.631 -5.432; O -1.330 1.080 -4.429; O -1.858 1.150 0.240; C -2.055 2.407 0.119; O -1.230 3.288 -0.128; C -3.540 2.833 0.312; O -4.426 2.054 0.570; O -3.741 4.130 0.164; O 0.929 1.727 -0.068; O 1.717 -0.863 -0.343; O 0.212 -0.093 1.943; O -1.114 -1.456 -0.096; H 0.776 0.638 2.256; H -2.893 4.577 -0.040; H 0.257 2.460 -0.132; H -1.622 1.326 -5.329; H 1.938 -0.706 -1.295", "forms_compared_with_outer_waters": {"about": "Each is from its own search, and as DFT left it. Their free energies are by ωB97M-V and the learned potential's vibrations, and are unsure by about 10 kJ/mol. ", "forms": [{"form": "[TeO(C₂HO₄)₂(OH)₃]⁻", "spin": "singlet", "shape": "octahedral", "donors": {"carboxyl O of C₂HO₄": 2, "OH": 3, "O": 1}, "the_ligands'_movable_protons_are_on": {"carboxyl O": 2}, "free_energy_kJ_per_mol": 0}, {"form": "[TeO(C₂O₄)₂(OH)]⁻", "spin": "singlet", "shape": "octahedral", "donors": {"carboxyl O of C₂O₄": 4, "OH": 1, "O": 1}, "free_energy_kJ_per_mol": 7}]}, "its_clusters_with_outer_waters": [{"hydrogen_bonds_given_to_the_outer_waters": 2, "hydrogen_bonds_taken_from_them": 7, "ωB97M-V_charge_on_them_e": -0.08, "B3LYP-D4_bonds_to_the_centre_Å": {"carboxyl O of C₂HO₄": [2.132, 2.15], "O": [1.861], "OH": [1.936, 1.943, 1.964]}, "ωB97M-V_chemical_potential_less_that_with_no_outer_waters_kJ_per_mol": -30.8}], "the_first_cluster's_B3LYP-D4_atoms_Å": "Te 0.000 0.000 0.000; O 0.343 0.780 -1.975; C 1.131 0.291 -2.870; O 1.897 -0.660 -2.751; C 1.016 1.057 -4.215; O 0.560 2.188 -4.264; O 1.445 0.360 -5.225; O -1.225 1.744 0.059; C -0.996 2.932 0.478; O 0.012 3.368 1.028; C -2.190 3.885 0.232; O -3.168 3.569 -0.413; O -2.051 5.074 0.775; O 1.513 1.156 0.480; O 1.244 -1.473 -0.243; O -0.292 -0.508 1.845; O -1.541 -0.781 -0.691; H -0.352 0.294 2.472; H -1.188 5.133 1.235; H 1.166 2.040 0.766; H 1.247 0.836 -6.131; H 1.644 -1.380 -1.146; O -0.589 1.487 3.492; H -1.501 1.780 3.223; H -0.005 2.208 3.208; O -5.614 4.672 0.493; H -5.598 5.641 0.462; H -4.780 4.393 0.063; O -1.204 -1.827 -3.207; H -1.306 -1.491 -2.281; H -1.769 -2.612 -3.252; O -1.789 1.683 -6.804; H -1.980 1.181 -5.968; H -2.418 1.341 -7.456; O 0.796 1.399 -7.443; H 1.165 2.284 -7.587; H -0.180 1.539 -7.275; O -3.004 2.071 2.526; H -3.297 1.291 1.999; H -3.810 2.593 2.743; O -5.202 3.672 3.033; H -5.412 4.052 2.145; H -5.998 3.184 3.292; O -3.668 -0.259 1.129; H -3.412 -0.923 1.803; H -2.981 -0.385 0.437; O -3.253 1.071 -2.021; H -2.635 0.456 -1.567; H -3.159 1.906 -1.527; O -0.356 3.891 -2.172; H -0.406 4.725 -2.662; H -0.043 3.239 -2.832; O -2.349 -2.136 2.766; H -2.355 -2.010 3.727; H -1.565 -1.632 2.451; O -2.363 0.329 -4.537; H -2.701 0.768 -3.724; H -1.899 -0.466 -4.186"}], "run_times": ["a search by a learned potential (OrbMol-v2, with a cheap continuum), with single points by B3LYP-D4 in C-PCM water in PySCF (20 atoms): 191 s on 16 vCPUs (AMD EPYC).", "relaxation of the likeliest forms by B3LYP-D4 in C-PCM water, in PySCF (17 atoms): 816 s on 8 vCPUs (AMD EPYC).", "a search by a learned potential (OrbMol-v2, with a cheap continuum), with single points and forces by B3LYP-D4 in C-PCM water in PySCF, 3 runs (17 to 22 atoms): 274 to 1,116 s each on 16 vCPUs (AMD EPYC, Intel Xeon).", "a search by a learned potential (OrbMol-v2, with a cheap continuum), with single points by B3LYP-D4 in C-PCM water in PySCF, 2 runs (3 to 8 atoms): 18 to 63 s each on 8 vCPUs (AMD EPYC).", "relaxation of the likeliest forms by B3LYP-D4 in C-PCM water, in PySCF, 2 runs (3 to 8 atoms): 17 to 76 s each on 4 vCPUs (AMD EPYC).", "vibrations by B3LYP-D4 in C-PCM water, in PySCF, 2 runs (3 to 8 atoms): 5 to 92 s each on 4 vCPUs (AMD EPYC).", "def2-TZVPD single points in PySCF, in four functionals in SMD water, and in ωB97M-V also in C-PCM and a vacuum, 10 runs (3 to 17 atoms): 11 to 1,050 s each on 4 vCPUs (AMD EPYC, Intel Xeon).", "vibrations by B3LYP-D4 in C-PCM water, in PySCF, 5 runs (14 to 22 atoms): 190 to 1,134 s each on 16 vCPUs (AMD EPYC, Intel Xeon).", "a search of outer waters by a learned potential (OrbMol-v2, with a cheap continuum), 7 runs (44 to 58 atoms): 692 to 1,934 s each on 32 vCPUs (AMD EPYC, Intel Xeon).", "relaxation with outer waters by B3LYP-D4 in C-PCM water, in PySCF, 6 runs (44 to 53 atoms): 292 to 1,828 s each on 16 vCPUs (AMD EPYC, Intel Xeon).", "def2-TZVPD single points in PySCF, in three functionals in SMD water, 4 runs (50 to 58 atoms): 696 to 2,751 s each on 32 vCPUs (AMD EPYC, Intel Xeon).", "vibrations with outer waters by B3LYP-D4 in C-PCM water, in PySCF, 9 runs (44 to 58 atoms): 1,257 to 4,464 s each on 32 vCPUs (AMD EPYC, Intel Xeon).", "def2-TZVPD single points in PySCF, in three functionals in SMD water, 3 runs (44 atoms): 649 to 722 s each on 16 vCPUs (AMD EPYC, Intel Xeon).", "relaxation of the likeliest forms by B3LYP-D4 in C-PCM water, in PySCF (22 atoms): 730 s on 16 vCPUs (AMD EPYC).", "def2-TZVPD single points in PySCF, in four functionals in SMD water, and in ωB97M-V also in C-PCM and a vacuum, 3 runs (19 to 22 atoms): 733 to 817 s each on 8 vCPUs (AMD EPYC, Intel Xeon).", "relaxation with outer waters by B3LYP-D4 in C-PCM water, in PySCF (58 atoms): 2,816 s on 32 vCPUs (AMD EPYC)."]}